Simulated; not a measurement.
{"fragment": "H2", "formula": "H2", "covered_by": "I*, 6 in the cell, or 6.0 a nm²", "face": "Rh(111)", "about": "Part of a network of reactions for the thermal atomic layer deposition of Rh on itself. The slab was cut from the crystal at rev-vdW-DF2's lattice (a = 3.811 Å), and is 6.6 Å thick, with its lowest 50% of atoms held. In rev-vdW-DF2's tests of this slab with Cl, CO and an adatom, a finer k-mesh than the energies' moved an energy of adsorption by up to 0.01 eV (0.6%), a wider cell (where the site was the same) by 0.04 eV (2.1%), and more held layers by 0.06 eV (3.0%), where the percentages are of those energies' mean size. The clean slab has no moment in rev-vdW-DF2, but r²SCAN+rVV10 has a magnetic state that is 3 meV an atom lower, which isn't used.", "method": "Plane-wave PAW DFT in our DFT code. rev-vdW-DF2 made the structures and vibrations, from starts that learned potentials proposed, and r²SCAN+rVV10, optB88-vdW and RPBE are single points on those structures. optB88-vdW is close kin to rev-vdW-DF2, so their agreement shows little. RPBE has no dispersion, so it binds large fragments too weakly, to the slab and to each other. A star marks what is adsorbed. Energies are electronic, with no zero-point energy unless they say so. PET-MAD ran with D3 dispersion. The slab is Rh64, with its lowest 32 atoms held, in a cell of 1.01 nm² by 25 Å, with a dipole correction. Its k-mesh is 2×2 shifted for structures and 3×3 shifted for energies, which are extrapolated from a Gaussian smearing of 0.2 eV. Each energy had a search for lower electronic states. rev-vdW-DF2's also tested for a magnet, and the other methods have spin only where it found one. In a bond or a structure the slab's atoms are marked (s) and the layer's (l), and z is from the slab's highest atom under the layer alone. Atoms count as bonded within 1.22 times the sum of their covalent radii plus 0.1 Å, and hollows of different stacking aren't told apart. Wavenumbers are with the slab held still, so by the reduced mass the stretch of a bond to one of its atoms is too low, by up to about half where that atom is much the lighter. The layer is held still too, so the stretch of a heavy atom's bond to one of its light atoms can be several times too low. The layer's copies are spectators, and whatever the equation names is added to them. Every structure has that same count, which stay whole on the slab but are arranged anew, and its energy is taken against the layer alone, as its own search arranged it, which needn't be the lowest way. What is added can squeeze the spectators into the rest of a small cell, which can cost more than on a wide face at this coverage. Only a metal atom that is added, bare or in a complex, may bond to spectators, and not if one of its ligands is their like. Any other bond to one counts as another species, and so as another step. Whether such a layer would form, or last at a process's temperature, isn't tested here.", "the_layer_alone_in_rev-vdW-DF2": {"copies_by_their_bonds": {"I to 3 Rh": 4, "I to 1 Rh": 1, "I to 2 Rh": 1}}, "known_errors": ["Against 9 binding energies of H, O and small molecules on Ru, Rh and Ir, derived from measurements, the mean absolute error was 0.33 eV (29% of the mean size) in rev-vdW-DF2, 0.49 (43%) in r²SCAN+rVV10, 0.33 (29%) in optB88-vdW and 0.29 (25%) in RPBE. In rev-vdW-DF2, all of them were too strong. RPBE's error is mostly that of NH₃ and two alkanes, which it binds too weakly or not at all. In rev-vdW-DF2, 7 differences between them of over 0.2 eV (0.61 on average) were 25% off, and 100% had the right sign. So rev-vdW-DF2 missed our pass mark (0.2 eV and 25%, with differences under 50% off and 85% right in sign). Trends between faces are barely tested. No measured case had a halogen, a precursor or a large ligand, or was on Mo or a compound.", "That check is of clean faces. Among spectators only two values were checked, water's binding among O on Ru and CO's barrier to burning among O on Rh (with 0.44 of a layer, against the measured 0.5), and the mean absolute error was 0.18 eV (20% of the mean size) in rev-vdW-DF2, 0.33 (37%) in r²SCAN+rVV10, 0.18 (21%) in optB88-vdW and 0.27 (30%) in RPBE. These are too few for a pass.", "A lower arrangement may exist. A fragment that is no step's reactant has seldom had such a start.", "Of 161 random states and tops on covered faces, a search twice as long from another seed found one lower by over 0.1 eV for 29 (18%), by 1.12 eV at most, and only a higher one for 25. It found one for 1 of the 2 that had none.", "In 14 random cases with no spin in the narrower cells, VASP's r²SCAN+rVV10 gave the saddles' heights over their two ends within 0.008 eV of this program's on average (1.0% of their mean size), and 0.04 eV at worst."], "search": "The learned potential PET-MAD relaxed 56 starts, and then 32 changes to the lowest. The starts brought the free molecule down onto the layer or into a hole in it, or took its poses from the clean face, so a lower form may lie behind a barrier. Some were set aside, as it left the surface (2 starts). Another learned potential relaxed the lowest again. DFT relaxed 4 of the proposed structures.", "reaction": "H2(g) → H2*", "its_energy_eV": {"covered": {"rev-vdW-DF2": -0.27, "r²SCAN+rVV10": -0.46, "optB88-vdW": -0.2, "RPBE": 0.06, "range": "0.52 eV, 210% of their mean size (0.26 eV without RPBE)", "signs": "differ, but only by RPBE's"}, "clean": {"rev-vdW-DF2": -0.47, "r²SCAN+rVV10": -0.65, "optB88-vdW": -0.39, "RPBE": -0.22}}, "rise_from_the_clean_face_eV": {"rev-vdW-DF2": 0.19, "r²SCAN+rVV10": 0.2, "optB88-vdW": 0.18, "RPBE": 0.28, "range": "0.10 eV, 47% of their mean size (0.02 eV without RPBE)", "signs": "agree"}, "entrance": "PET-MAD pressed the molecule through the layer onto the slab and lifted it off in several ways, and DFT relaxed only the highest point of the lowest one or two, with the height of its centre held and springs that keep its bonds from stretching far, which can raise it. A point whose layer then moved by over 0.8 Å is passed over, so the easiest way in may be lower. It lay 4.2 Å from the slab, and at -0.07 eV against the free molecule in rev-vdW-DF2. So no clear barrier over the gas was seen, but the potential may hide one further in. The layer moved by up to 0.3 Å in that relaxation, so a point further in may lie higher.", "in_rev-vdW-DF2": {"bonded": "H to 1 Rh (×2)", "bonded_on_the_clean_face": "H to 1 Rh (×2)", "bonds_to_the_slab_Å": {"H1–Rh(s)": [1.7], "H2–Rh(s)": [1.7]}, "own_bonds_Å": {"H1–H2": 0.9}, "bader_charge_e": 0.03, "bader_charges_e": {"H1": 0.01, "H2": 0.01}, "work_function_eV": {"the_layer_alone": 4.68, "with_it": 4.55}, "wavenumbers_cm-1": "34 308 359 815 1697 2488", "to_the_nearest_spectators_Å": ["H2–I(l) 3.47", "H1–I(l) 3.56", "H1–I(l) 3.56"], "structure_Å": "H1 0.00 0.00 1.65; H2 0.41 0.81 1.64; Rh(s) 0.20 0.39 0.01; I(l) 2.99 3.05 2.19; I(l) -2.62 -2.36 2.15; I(l) 1.09 -3.35 2.20"}, "doubts": ["Some of these results are doubtful; see the notes after them."], "notes_on_the_results": {"doubts": ["On PET-MAD 30 of 40 starts of H2* on the clean face broke up, so it may split as it lands. Its state is only the lowest that stayed whole."]}, "run_times": ["a search for a fragment's layers with the learned potential PET-MAD (74 atoms): 710 s on 16 vCPUs (AMD EPYC).", "anneals by molecular dynamics, and relaxations with a learned potential, and not DFT (70 atoms): 115 s on one shared H100.", "relaxations with a learned potential, and not DFT, 2 runs (70 to 72 atoms): 1 to 2 s each on one shared H100.", "rev-vdW-DF2 relaxation of a slab in our DFT code, 8 runs (70 to 72 atoms): 47 to 412 s each on 16 vCPUs (AMD EPYC, Intel Xeon).", "rev-vdW-DF2 single point on a slab in our DFT code, with a search for lower electronic states, 5 runs (70 to 72 atoms): 37 to 530 s each on 16 vCPUs (AMD EPYC).", "a search for a fragment's poses with the learned potential PET-MAD (66 atoms): 152 s on 16 vCPUs (AMD EPYC).", "a search for a fragment's poses among spectators with the learned potential PET-MAD, 2 runs (72 atoms): 328 to 360 s each on 16 vCPUs (AMD EPYC).", "r²SCAN+rVV10 single point on a slab in our DFT code, with a search for lower electronic states, 3 runs (70 to 72 atoms): 104 to 197 s each on 16 vCPUs (AMD EPYC).", "optB88-vdW single point on a slab in our DFT code, with a search for lower electronic states, 3 runs (70 to 72 atoms): 57 to 148 s each on 16 vCPUs (AMD EPYC, Intel Xeon).", "RPBE single point on a slab in our DFT code, with a search for lower electronic states, 3 runs (70 to 72 atoms): 43 to 55 s each on 16 vCPUs (AMD EPYC).", "rev-vdW-DF2 force constants of an adsorbate by finite differences in our DFT code (72 atoms): 627 s on 16 vCPUs (Intel Xeon).", "rev-vdW-DF2 relaxation with a molecule's height held in our DFT code, with the learned potential PET-MAD choosing the steps, 2 runs (72 atoms): 93 to 98 s each on 16 vCPUs (AMD EPYC)."]}